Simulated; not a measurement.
{"formula": "FeSO3", "space_group": "R-3", "property": "magnetic ordering temperature, exchange couplings and magnons", "method": {"name": "r²SCAN+U (U = 2.5 eV on Fe) fit to collinear orders' energies, with a classical Monte Carlo", "program": "The DFT code and UppASD 6.0.2", "known_error": "On oxides and fluorides with a U it was mostly too low, and came within a quarter of the measured ordering temperature for 7 of 9 in our first test but only 1 of 11 in a second, where it gave 0.1 to 2 times the measured one, and it was far too high for a ferromagnetic iodide."}, "notes": ["These values belong to the calculated collinear order, which may well not be the real one, and another order would have others.", "The couplings are from the energies of collinear orders, with the relaxed crystal held. 22 runs were made, in cells of up to 60 atoms. The k-meshes have 12 to 27 points.", "The model leaves out anisotropy, which can hold a collinear order against a small gain.", "The Curie–Weiss temperature is much rougher than an ordering temperature, and can have the wrong sign where couplings compete.", "A coupling's neighbours are the number of such pairs that an atom of its first site has, on average.", "With the same couplings, quantum spins S would have mean-field and Curie–Weiss temperatures (S + 1)/S times as large as these classical ones.", "With a U the couplings and magnons may still be too strong. Classical spins order too low, which can hide that in the temperature.", "The remaining notes are on the crystal's structure and ground state.", "In our tests on oxides, the gap in r²SCAN with a U missed measured ones by 0.5 eV on average, and was about as often too wide as too narrow.", "r²SCAN+U can choose the wrong magnetic order, or give one to a crystal that really has none."], "caution": "Some of these results are doubtful; see the notes after them.", "values": {"neel_temperature_K": null, "mean_field_temperature_K": null, "curie_weiss_temperature_K": -6.3, "model_keeps_the_order": false, "magnon_bandwidth_meV": null, "mean_spins_with_what_they_induce_μB": {"Fe": 4.0}, "chief_couplings": [{"pair": "Fe–Fe", "distance_Å": 3.34, "neighbours": 2, "spins": "parallel", "J_meV": 1.35}, {"pair": "Fe–Fe", "distance_Å": 3.5, "neighbours": 2, "spins": "opposed", "J_meV": -0.55}, {"pair": "Fe–Fe", "distance_Å": 4.66, "neighbours": 1, "spins": "opposed", "J_meV": -0.72}, {"pair": "Fe–Fe", "distance_Å": 4.68, "neighbours": 2, "spins": "opposed", "J_meV": -0.06}, {"pair": "Fe–Fe", "distance_Å": 5.59, "neighbours": 2, "spins": "parallel", "J_meV": 0.07}, {"pair": "Fe–Fe", "distance_Å": 5.61, "neighbours": 2, "spins": "parallel", "J_meV": -0.09}, {"pair": "Fe–Fe", "distance_Å": 6.33, "neighbours": 2, "spins": "parallel", "J_meV": -0.91}, {"pair": "Fe–Fe", "distance_Å": 6.56, "neighbours": 2, "spins": "opposed", "J_meV": -0.27}]}, "structure": {"cell": {"a": 12.799, "c": 7.811}, "sites": [["Fe", "18f", 0.0481, 0.2729, 0.0869], ["S", "18f", 0.0122, 0.1696, 0.6943], ["O", "18f", 0.017, 0.7328, 0.3674], ["O", "18f", 0.0377, 0.856, 0.1201], ["O", "18f", 0.0903, 0.8507, 0.7222]], "relaxed_in": "r²SCAN+U (U = 2.5 eV on Fe)", "starting_structure": "a measured one from the Crystallography Open Database"}, "ground_state": {"method": "r²SCAN+U", "program": "dft", "energy_above_hull_meV_per_atom": 83, "magnetic_order": "antiferromagnetic"}, "notes_on_the_results": {"notes": ["They are fitted to E = −Σ J e·e over pairs of unit vectors, so a positive J favours parallel spins. There are 14 couplings, out to 7.2 Å, which take in those of longer bonds. Of the couplings, 6 are too small to tell from none, and taken as none. The fit misses the energies by 0.03 meV per spin, where those energies span 3.2 meV per spin.", "All of one atom's couplings add up to: Fe +3.33 meV. In such a sum each counts as positive where it favours this order. In the model, parallel spins lie 2.5 meV per spin above this order, with the structure held.", "Cooled in UppASD, the model ends in a spiral or canted state, 0.44 meV per spin below this order. That gain is 20.8% of the cooled state's energy. In that state the Fe–Fe pairs at 3.50 Å that are opposed in this order have a mean cosine of −0.45, and the Fe–Fe pairs at 6.33 Å that are parallel in this order have a mean cosine of −0.50.", "In a classical Monte Carlo (UppASD) the cooled state orders at 6.2 K, against 16 K in mean field. Since that state isn't the collinear order that was calculated, neither of its temperatures is given as a value.", "The remaining notes are on the crystal's structure and ground state.", "One compound that might be among its lowest competing phases, Fe₇S₈ (from the Materials Project, space group P3_121, with 45 atoms in its primitive cell), went uncalculated, so the energy above the hull may be too low."]}, "run_times": {"this_property": ["r²SCAN+U single point, 2 runs (30 atoms, 3×3×3 k-mesh, spin-polarised): 27 to 31 s each on 4 vCPUs (AMD EPYC).", "r²SCAN+U single point, 20 runs (spin-polarised): from 16 s (30 atoms, 3×3×3 k-mesh) to 36 s (60 atoms, 3×3×3 k-mesh) on 16 vCPUs, summing to 8.4 min.", "UppASD, classical Heisenberg Monte Carlo temperature scan with the model's ground state (6 spins and 45 couplings per cell, supercells of some thousands of spins): 18 s on 16 vCPUs (AMD EPYC).", "Together these used 2.4 vCPU-hours."]}}